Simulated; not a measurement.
{"material": "TiAl on GaP(110)", "family": "semiconductors under one contact", "design": {"semiconductor": "GaP", "face": "(110)", "contact": "TiAl"}, "name": "TiAl on GaP(110)", "semiconductor": "GaP", "semiconductor_face": "(110)", "contact": "TiAl", "contact_structure": "L1₀", "contact_space_group": "P4/mmm", "spin": "none, so any magnetic order is left out", "terminating_element": null, "segregated_element": null, "method": "Periodic cells of alternating semiconductor and contact, each with two interfaces and its own orientation of the contact, which takes the strain. The learned potential PET-MAD chose each cell's endings and arrangement. Our DFT code then relaxed all but the semiconductor's middle in r²SCAN (PAW, 480 eV). A barrier joins r²SCAN's Fermi level to the bulk's HSE06 band edges through the electrostatic potential in that middle, with spin–orbit coupling in the valence edge. It and the interface energy are means of the cell's two interfaces. The interface energy is against the bulk semiconductor and the strained contact, whose strain energy is the learned potential's, at the chemical potentials given, which are in the middle of any range that is left free, and against the pure element for any added atoms. That with no reservoir has each cell at the potentials that favour it least, of those that the two crystals allow. A relaxation has settled once its forces are under 0.12 eV/Å and the next step promises under 0.03 eV, or once they are under 0.35 eV/Å and two steps have gained under 0.03 eV.", "check_against_measurements": {"summary": "The calculated electron barriers were compared with 84 published values, for cleanly laid metals and a few silicides on 16 semiconductors, and their difference between two semiconductors under one contact was 0.42 eV off (root mean square), or 0.38 eV without two partly finished cases. Diamond, SiC, GaN and ZnO were then set aside, as their barriers had been 0.6 to 1.2 eV off in separate checks of changing the contact, and on the other eleven it was 0.30 eV off, against 0.58 eV for predicting none, with barriers that were 0.16 eV too low on average, and nearly 0.4 eV on ZnS, ZnTe and CdTe. The difference between two contacts on one III–V crystal was worse than predicting none, and so was that between two nitrides or other such compounds on Si or Ge. On Ge, counting a later comparison, six of the seven contacts that were calculated under 0.35 eV measure 0.49 to 0.60. The ordered alloys, InAs, GaSb, AlSb, AlP, BP, BAs, BeTe, CdSe, the polar faces of CdS, compound contacts on any of these but Si and Ge, hole barriers, interface energies and the effect of changing the face are unchecked.", "properties": {"electron barrier": {"bar": "missed, with an error in a change of 0.42 eV, against a bar of 0.40 and 1.50 for predicting no change, once two partly finished cases are counted", "least_change_taken_as_resolved": "0.45 eV"}}, "failed": {"a barrier's change between two contacts on one III–V crystal": "an error in a change of 0.22 eV, against a bar of 0.40 and 0.17 for predicting no change", "a barrier's change between two nitrides or other such compounds on Si or Ge": "an error in a change of 0.36 eV, against a bar of 0.40 and 0.26 for predicting no change"}}, "notes": ["every interface is clean and at 0 K; the search lets the outer 3 to 4 Å of each crystal mix, which for a reactive metal can take up most or all of the contact, as that may be only 11 Å thick", "the search is short and can miss the lowest arrangement, and the barriers have no image lowering or band bending", "the k-mesh is shifted to leave out the zone's centre, so states at a band's very edge aren't sampled; a negative barrier means that the Fermi level lies in the band, and its size is rough", "VASP supplied the band edges' small steps from the k-mesh to the true extrema, and the spin–orbit shift"], "caution": "Some of these results are doubtful; see the notes after them.", "electron_barrier_eV": 0.88, "hole_barrier_eV": 1.35, "hse06_band_gap_eV": 2.23, "interface_energy_J_per_m2": -0.28, "interface_energy_with_no_reservoir_J_per_m2": 0.47, "values_are": "means over the cells", "cells_without_a_result": 0, "barrier_standard_error_eV": 0.14, "barrier_standard_error_is": "from the 0.14 eV by which such a contact's cells usually scatter", "chemical_potentials_against_the_elements_eV": {"Ga": -0.53, "P": -0.53, "Ti": -0.45, "Al": -0.45}, "cells": [{"contact_face": "(110)", "contact_strains_percent": [-3.0, -5.2], "area_angstrom2": 42.0, "formula": "Al16Ga24P28Ti20", "electron_barrier_eV": 0.88, "hole_barrier_eV": 1.35, "interface_energy_J_per_m2": -0.28, "k_mesh": [4, 4, 1], "largest_force_eV_per_angstrom": 0.051, "relaxation_settled": true, "thickest_mixed_layer_angstrom": 0.0, "contact_atoms": 36, "contact_atoms_over_3.6_angstrom_from_the_semiconductors": 20, "structure_from_the_learned_potential": {"lattice_angstrom": [[3.854, 5.45, 0.0], [-3.854, 5.45, 0.0], [-1.944, -0.008, 37.734]], "species": ["Ti", "Ti", "Ti", "Ti", "Al", "Al", "Al", "Al", "Ti", "Ti", "Ti", "Ti", "P", "P", "P", "P", "Ga", "Ga", "P", "P", "Ga", "Ga", "Ga", "Ga", "P", "P", "Ga", "P", "Ga", "P", "Ga", "P", "Ga", "P", "Ga", "P", "Ga", "P", "Ga", "P", "Ga", "P", "Ga", "P", "Ga", "P", "Ga", "P", "Ga", "P", "Ga", "P", "Ga", "P", "P", "P", "Ga", "Ga", "Ga", "Ga", "P", "P", "P", "P", "Ti", "Ti", "Ti", "Ti", "Al", "Al", "Al", "Al", "Ti", "Ti", "Ti", "Ti", "Al", "Al", "Al", "Al", "Ti", "Ti", "Ti", "Ti", "Al", "Al", "Al", "Al"], "cartesian_positions_angstrom": [[0.013, 10.896, -16.934], [0.013, 5.446, -16.934], [0.013, 2.731, -16.911], [0.013, 8.181, -16.911], [-1.914, 6.804, -15.555], [1.939, 6.804, -15.555], [-1.915, 4.064, -15.467], [1.939, 4.064, -15.467], [0.013, 5.384, -13.952], [0.013, 10.834, -13.952], [0.011, 8.131, -13.902], [0.011, 2.681, -13.902], [1.938, 6.686, -13.122], [-1.915, 6.686, -13.122], [0.013, 4.191, -11.704], [0.013, 9.641, -11.705], [1.94, 8.313, -11.378], [-1.914, 8.313, -11.378], [-1.917, 6.811, -9.588], [1.937, 6.811, -9.588], [0.01, 10.912, -9.66], [0.01, 5.462, -9.661], [-1.919, 8.176, -7.662], [1.934, 8.176, -7.662], [0.007, 9.536, -7.731], [0.007, 4.086, -7.732], [0.004, -0.002, -5.78], [-1.923, 6.804, -5.769], [0.004, 5.448, -5.78], [1.93, 6.804, -5.769], [1.927, 2.725, -3.854], [0.0, 9.538, -3.854], [-1.927, 2.725, -3.854], [0.0, 4.088, -3.854], [0.0, 0.0, -1.927], [-1.927, 6.812, -1.927], [0.0, 5.45, -1.927], [1.927, 6.812, -1.927], [-1.927, 8.175, 0.0], [0.0, 9.538, 0.0], [-1.927, 2.725, 0.0], [0.0, 4.088, 0.0], [0.0, 0.0, 1.927], [-1.927, 6.812, 1.927], [0.0, 5.45, 1.927], [1.927, 6.812, 1.927], [1.927, 2.725, 3.854], [0.0, 9.538, 3.854], [-1.927, 2.725, 3.854], [0.0, 4.088, 3.854], [-0.003, 0.008, 5.75], [-1.93, 6.818, 5.811], [-0.003, 5.458, 5.75], [1.923, 6.818, 5.811], [-0.006, 4.09, 7.672], [-0.006, 9.54, 7.673], [-1.933, 8.189, 7.74], [1.921, 8.189, 7.74], [-0.008, 11.039, 9.463], [-0.008, 5.589, 9.463], [1.919, 6.914, 9.784], [-1.935, 6.914, 9.784], [-0.008, 9.406, 11.2], [-0.008, 3.956, 11.2], [-1.934, 5.404, 11.978], [1.919, 5.404, 11.979], [-1.932, 8.106, 12.031], [1.921, 8.106, 12.031], [-0.008, 1.335, 13.542], [-0.008, 6.785, 13.542], [-0.006, 4.077, 13.633], [-0.006, 9.527, 13.633], [1.921, 5.451, 14.989], [-1.933, 5.451, 14.989], [1.922, 8.165, 15.01], [-1.932, 8.165, 15.01], [-0.006, 4.085, 16.463], [-0.006, 6.809, 16.445], [-0.006, 9.535, 16.463], [-0.006, 1.359, 16.445], [1.922, 5.448, 17.9], [1.922, 8.173, 17.91], [-1.932, 5.448, 17.9], [-1.932, 8.173, 17.91], [-0.005, 4.082, 19.362], [-0.005, 6.809, 19.344], [-0.005, 9.532, 19.362], [-0.005, 1.359, 19.344]]}, "structure_relaxed_in_r2scan": {"lattice_angstrom": [[3.854, 5.45, 0.0], [-3.854, 5.45, 0.0], [-1.944, 0.01, 37.768]], "species": ["Ti", "Ti", "Ti", "Ti", "Al", "Al", "Al", "Al", "Ti", "Ti", "Ti", "Ti", "P", "P", "P", "P", "Ga", "Ga", "P", "P", "Ga", "Ga", "Ga", "Ga", "P", "P", "Ga", "P", "Ga", "P", "Ga", "P", "Ga", "P", "Ga", "P", "Ga", "P", "Ga", "P", "Ga", "P", "Ga", "P", "Ga", "P", "Ga", "P", "Ga", "P", "Ga", "P", "Ga", "P", "P", "P", "Ga", "Ga", "Ga", "Ga", "P", "P", "P", "P", "Ti", "Ti", "Ti", "Ti", "Al", "Al", "Al", "Al", "Ti", "Ti", "Ti", "Ti", "Al", "Al", "Al", "Al", "Ti", "Ti", "Ti", "Ti", "Al", "Al", "Al", "Al"], "cartesian_positions_angstrom": [[0.012, 10.874, -16.937], [0.012, 5.424, -16.937], [0.012, 2.706, -16.917], [0.011, 8.156, -16.917], [-1.916, 6.796, -15.539], [1.938, 6.796, -15.539], [-1.916, 4.052, -15.449], [1.938, 4.052, -15.449], [0.012, 5.38, -13.969], [0.012, 10.83, -13.969], [0.011, 8.119, -13.938], [0.011, 2.669, -13.938], [1.938, 6.674, -13.095], [-1.916, 6.674, -13.095], [0.011, 4.205, -11.69], [0.011, 9.655, -11.69], [1.938, 8.319, -11.407], [-1.916, 8.319, -11.407], [-1.918, 6.825, -9.593], [1.936, 6.825, -9.593], [0.009, 10.919, -9.674], [0.009, 5.469, -9.674], [-1.92, 8.18, -7.679], [1.933, 8.18, -7.679], [0.006, 9.547, -7.73], [0.006, 4.097, -7.731], [0.004, -0.005, -5.793], [-1.923, 6.813, -5.767], [0.004, 5.445, -5.793], [1.931, 6.814, -5.767], [1.927, 2.725, -3.854], [0.0, 9.538, -3.854], [-1.927, 2.725, -3.854], [0.0, 4.088, -3.854], [0.0, 0.0, -1.927], [-1.927, 6.812, -1.927], [0.0, 5.45, -1.927], [1.927, 6.812, -1.927], [-1.927, 8.175, 0.0], [0.0, 9.538, 0.0], [-1.927, 2.725, 0.0], [0.0, 4.088, 0.0], [0.0, 0.0, 1.927], [-1.927, 6.812, 1.927], [0.0, 5.45, 1.927], [1.927, 6.812, 1.927], [1.927, 2.725, 3.854], [0.0, 9.538, 3.854], [-1.927, 2.725, 3.854], [0.0, 4.088, 3.854], [-0.003, 0.011, 5.759], [-1.93, 6.828, 5.799], [-0.003, 5.461, 5.759], [1.924, 6.828, 5.799], [-0.004, 4.103, 7.668], [-0.004, 9.553, 7.668], [-1.931, 8.197, 7.744], [1.923, 8.197, 7.744], [-0.005, 11.046, 9.481], [-0.005, 5.596, 9.481], [1.922, 6.932, 9.76], [-1.932, 6.932, 9.76], [-0.005, 9.398, 11.165], [-0.005, 3.948, 11.165], [-1.933, 5.394, 12.004], [1.921, 5.394, 12.004], [-1.932, 8.105, 12.038], [1.922, 8.105, 12.038], [-0.005, 1.329, 13.517], [-0.005, 6.779, 13.517], [-0.006, 4.073, 13.607], [-0.006, 9.523, 13.607], [1.921, 5.436, 14.983], [-1.932, 5.436, 14.983], [1.922, 8.153, 15.005], [-1.932, 8.153, 15.005], [-0.006, 4.072, 16.474], [-0.006, 6.795, 16.454], [-0.006, 9.522, 16.474], [-0.006, 1.345, 16.455], [1.921, 5.435, 17.913], [1.921, 8.16, 17.921], [-1.932, 5.435, 17.913], [-1.932, 8.16, 17.921], [-0.006, 4.073, 19.379], [-0.006, 6.799, 19.359], [-0.006, 9.523, 19.379], [-0.006, 1.349, 19.359]]}}], "notes_on_the_results": {"notes": ["in cell 1 the two interfaces together are rich in the semiconductor's anions, as the search could choose among a face's endings and add atoms; a real contact with fewer to draw on could have another barrier", "a negative interface energy may mean that the two crystals gain by reacting, or may come from where a free chemical potential was put in its range. The barrier is that of the arrangements found, and another search could give a different one", "the search could add or remove atoms at the chemical potentials given, as if from a reservoir, and the interface energy includes what that gained; had the two crystals been their only source, with pure elements left over, the same cells would give 0.47 J/m², or less if those elements reacted in turn"]}, "run_times": ["structure search with the learned potential PET-MAD, 5 runs (88 to 185 atoms): 597 to 929 s each on 16 vCPUs (AMD EPYC).", "r²SCAN relaxation in our DFT code (88 atoms): 72 s on 16 vCPUs (AMD EPYC).", "r²SCAN single point in our DFT code (88 atoms): 161 s on 16 vCPUs (AMD EPYC)."]}